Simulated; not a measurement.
{"material": "amorphous Sb₉Se₉₁", "family": "infrared chalcogenide glasses", "design": {"base": "Se", "second": "Sb", "second_percent": 9, "third": null, "third_percent": 0, "fourth": null, "fourth_percent": 0}, "nominal_atomic_percent": {"Sb": 9.0, "Se": 91.0}, "method": "One cell of this glass. A learned potential (a NEP) made a melt of about 101 atoms at 1400 K. The DFT code then cooled it on r²SCAN+rVV10's own forces, from 1200 to 300 K at 14 K/ps under 0.3 GPa, at Γ, with large-core PAW datasets, a cutoff of 300 eV, a smearing of 0.15 eV, steps of 10 fs and a loose convergence of the electrons. It then relaxed the atoms and the volume at 0 K, with its usual datasets. One cell's values scatter about the glass's. The load was chosen to bring six trial glasses near their measured densities when a learned potential cooled them. So fast a quench leaves more disorder than a real glass has, and the composition may really crystallise or unmix. The DFT code calculated the cells in r²SCAN+rVV10 at Γ, without spin. A cell counts as relaxed if no force is over 0.15 eV/Å. A learned potential proposes how the ions follow a strain or a field, and directions in which it slides are pinned. That can leave one cell's modulus a fifth too high. The moduli are Voigt's averages, an upper bound. Neighbours are counted within 0.4 Å of the sum of their covalent radii but not across four-membered rings, and their means are over the atoms. The mean bond length averages each kind of bond's median. The formation energy is from the elements' crystals, in the same build and at the same cutoff but on their own k-meshes, with no correction. The electrons' responses are plain r²SCAN's. ε∞ and the Born charges are by perturbation theory, on a shifted 2×2×2 mesh. The spectrum is the DFT code's, of independent electrons on a 2×2×2 mesh, with the empty bands raised by HSE06's shift. Tauc's line is fitted where α is 100,000 to 400,000 per cm. The index is at 1550 nm, from that spectrum alone. The index leaves out the defects' absorption, below the Tauc gap or under 0.25 eV in r²SCAN. From that cut up to the foot of the range of Tauc's fit, or to 0.2 eV above the cut if that is higher, ε₂ is capped by a curve of Tauc's form, (1 − cut/E)², which is scaled to meet the spectrum there, so that ε₂ falls to zero with no step. That shape is a choice. The cut, and the share of ε₂ that the cap keeps, are the whole glass's. A nearly gapless cell's index can be a fifth from the others'. In plain r²SCAN this cell's gap is 0.61 eV at Γ, but 0.56 eV on the spectrum's mesh, so a gap at Γ overstates its band gap.", "check_against_measurements": "None of these values has been checked against measurements.", "atoms_in_the_cell": {"Sb": 8, "Se": 90}, "density_g_per_cm3": 4.462, "youngs_modulus_gpa": null, "mean_coordination": 2.082, "mean_bond_length_angstrom": 2.413, "formation_energy_ev_per_atom": 0.028, "static_dielectric_constant": 10.134, "refractive_index": 2.735, "tauc_gap_ev": 1.425, "bulk_modulus_gpa": null, "shear_modulus_gpa": null, "electronic_dielectric_constant": 7.889, "hse06_gap_between_levels_at_gamma_ev": 0.949, "failures": [], "structure_relaxed_by_dft": {"cubic_cell_side_angstrom": 14.434, "positions_angstrom": {"Sb": [[12.777, 8.904, 1.535], [8.666, 7.678, 5.807], [10.026, 5.399, 13.852], [5.826, 2.049, 6.357], [12.722, 12.32, 7.784], [4.482, 13.799, 0.033], [8.536, 3.806, 8.017], [7.316, 13.584, 11.706]], "Se": [[1.88, 11.548, 8.939], [12.012, 14.111, 4.758], [1.258, 12.068, 5.446], [6.527, 3.72, 1.223], [2.935, 4.531, 10.024], [13.575, 4.239, 10.36], [10.782, 9.117, 14.247], [11.609, 13.416, 13.347], [5.864, 10.938, 6.995], [12.25, 7.071, 11.444], [5.449, 3.702, 12.136], [10.959, 1.417, 10.567], [7.903, 8.3, 1.794], [13.651, 11.186, 0.671], [4.22, 11.597, 3.564], [10.334, 5.641, 6.129], [1.274, 11.595, 1.676], [14.26, 12.016, 9.913], [3.936, 1.022, 2.031], [9.434, 12.339, 2.116], [8.978, 2.319, 11.446], [11.202, 9.06, 3.606], [10.131, 6.083, 11.258], [0.592, 8.743, 3.561], [9.317, 10.849, 7.388], [8.474, 12.973, 8.041], [11.635, 0.62, 2.6], [9.515, 4.004, 2.167], [4.548, 13.649, 4.654], [4.067, 9.876, 13.896], [2.793, 1.104, 13.518], [6.068, 11.481, 2.124], [3.782, 8.423, 8.655], [4.118, 4.017, 6.662], [2.411, 3.044, 5.341], [11.926, 9.302, 12.236], [13.716, 6.639, 0.514], [4.042, 0.171, 10.226], [3.4, 4.749, 12.387], [6.915, 5.497, 11.679], [9.787, 7.32, 2.745], [0.347, 2.914, 1.149], [5.104, 8.274, 12.565], [12.791, 3.548, 8.27], [0.359, 6.48, 6.354], [2.105, 10.429, 12.686], [10.6, 0.962, 6.092], [4.719, 5.402, 1.018], [13.124, 7.836, 7.303], [4.611, 12.89, 6.983], [7.928, 11.586, 3.663], [6.239, 9.455, 10.884], [1.604, 9.159, 8.89], [9.424, 2.868, 13.743], [13.71, 14.432, 13.466], [7.55, 6.257, 13.862], [11.78, 4.626, 2.431], [9.359, 0.282, 2.265], [1.335, 8.27, 12.187], [3.359, 6.367, 4.261], [1.416, 7.255, 14.342], [3.004, 8.329, 3.15], [0.659, 13.087, 3.415], [13.874, 10.72, 6.093], [14.397, 2.085, 3.277], [6.701, 2.063, 8.778], [14.263, 6.561, 4.06], [6.69, 5.633, 8.409], [7.775, 7.712, 8.249], [6.357, 8.43, 3.635], [13.361, 1.249, 8.311], [5.843, 2.213, 2.818], [1.251, 1.164, 8.436], [8.045, 11.621, 13.246], [8.61, 14.148, 6.024], [11.01, 13.552, 11.057], [2.076, 0.127, 11.506], [0.95, 5.689, 9.829], [2.056, 0.911, 6.256], [11.403, 6.448, 8.07], [11.174, 10.499, 8.771], [13.05, 2.201, 14.183], [4.329, 9.217, 6.489], [3.1, 4.751, 2.485], [6.638, 0.581, 13.751], [12.84, 3.721, 4.271], [8.407, 9.933, 11.643], [7.863, 3.416, 5.524], [6.783, 6.347, 4.665], [4.981, 12.564, 10.975]]}}, "notes_on_the_results": {"why_null": "Values of youngs_modulus_gpa, bulk_modulus_gpa and shear_modulus_gpa that aren't known to be sound are left out."}, "run_times": ["melt and quench on a learned NEP in LAMMPS, and an anneal on PET-MAD-S 1.6, of which only 4 hot melts are used here, 6 runs (97 to 104 atoms): 864 to 1,100 s each on 4 vCPUs (AMD EPYC, Intel Xeon).", "r²SCAN+rVV10 dynamics in the DFT code, for one of a quench's four stages, 16 runs (98 to 104 atoms): 163 to 216 s each on one H100.", "r²SCAN+rVV10 relaxation, 4 runs (98 to 104 atoms): 217 to 299 s each on 8 vCPUs (AMD EPYC, Intel Xeon).", "r²SCAN optical spectrum and HSE06 levels in the DFT code, 4 runs (98 to 104 atoms): 123 to 284 s each on 16 vCPUs (AMD EPYC, Intel Xeon).", "r²SCAN+rVV10 elastic constants in the DFT code, with the ions' moves proposed by the learned potential PET-MAD-S 1.6, 4 runs (98 to 104 atoms): 201 to 417 s each on 16 vCPUs (AMD EPYC, Intel Xeon).", "r²SCAN response to a field in the DFT code, 4 runs (98 to 104 atoms): 20 to 28 s each on one H100.", "r²SCAN+rVV10 force constants in the DFT code, along moves proposed by the learned potential PET-MAD-S 1.6, 4 runs (98 to 104 atoms): 130 to 321 s each on 16 vCPUs (AMD EPYC, Intel Xeon)."]}